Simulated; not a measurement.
{"formula": "LaCu6In6", "space_group": "Immm", "property": "relaxed structure and formation energy", "method": {"name": "r²SCAN", "program": "dft", "known_error": "On alloys and other crystals with few anions or none in our tests, it missed measured formation enthalpies by 0.05 eV per atom and volumes by 1.5% on average. Its competing phases and elements may have used any of our builds. Put on one zero, their energies agreed within 0.13 meV per atom in nine of ten, but about one magnetic run in fifty ended in another state."}, "notes": ["A learned potential took the relaxation's first steps, and DFT finished it. No distortion of lower symmetry was looked for, except any that an order of spins or orbitals brings, so the crystal may be unstable against one.", "The hull is built from a list of measured and predicted phases of these elements, in the same method. Most of those were relaxed by a learned potential and then loosely by DFT, which in a few left the potential's cell as it was.", "In our tests the cohesive energies of 22 transition metals missed by 0.4 eV per atom on average, and a compound carries its elements' errors in proportion.", "The states at the Fermi level are averaged over about 0.1 eV.", "A label such as Cu1 counts that element's sites, in the structure's order.", "The formation energy is relative to double hcp La, fcc Cu and tetragonal In.", "Our list of phases has no other structure of this formula, so none was compared."], "values": {"formation_energy_eV_per_atom": -0.197, "energy_above_hull_meV_per_atom": 20, "cohesive_energy_eV_per_atom": 3.4, "band_gap_eV": 0.0, "states_at_fermi_level_per_eV_per_atom": 0.24, "unenhanced_sommerfeld_coefficient_mJ_per_K2_per_mol_of_atoms": 0.56, "density_g_per_cm3": 8.58, "volume_Å3_per_atom": 17.99, "magnetic_order": "none", "dimensions_of_bonding": 3, "is_polar": false, "nearest_neighbours_Å": {"Cu–Cu": 2.7, "Cu–In": 2.73, "La–In": 3.14}, "neighbours": {"La": "8 In (2 at 3.14, 2 at 3.22 and 4 at 3.25 Å) and 12 Cu (4 at 3.48 and 8 at 3.55 Å)", "Cu1": "4 Cu at 2.70 Å, 6 In (2 at 2.80, 2 at 2.83 and 2 at 2.89 Å) and 2 La at 3.48 Å [distorted icosahedron]", "Cu2": "4 Cu (2 at 2.70 and 2 at 2.72 Å), 6 In (2 at 2.73 and 4 at 2.82 Å) and 2 La at 3.55 Å [icosahedron]", "In1": "6 Cu (4 at 2.82 and 2 at 2.89 Å), 7 In (1 at 2.95, 2 at 3.24 and 4 at 3.41 Å) and 1 La at 3.14 Å", "In2": "6 Cu (4 at 2.82 and 2 at 2.83 Å), 7 In (1 at 2.88, 2 at 3.08 and 4 at 3.41 Å) and 1 La at 3.22 Å", "In3": "6 Cu (4 at 2.73 and 2 at 2.80 Å), 4 In (2 at 3.08 and 2 at 3.24 Å) and 2 La at 3.25 Å"}, "lowest_mixture_of_other_formulas": [{"formula": "Cu10In7", "space_group": "C2/m", "share_of_atoms": 0.413, "formation_energy_eV_per_atom": -0.051, "structure_is_from": "the Materials Project"}, {"formula": "LaCuIn3", "space_group": "I4mm", "share_of_atoms": 0.385, "formation_energy_eV_per_atom": -0.489, "structure_is_by_analogy": true}, {"formula": "Cu7In3", "space_group": "P-1", "share_of_atoms": 0.202, "formation_energy_eV_per_atom": -0.038, "structure_is_from": "the Materials Project"}], "energy_above_that_mixture_meV_per_atom": 20}, "structure": {"cell": {"a": 5.442, "b": 9.217, "c": 9.327}, "sites": [["La", "2a", 0, 0, 0], ["Cu", "4h", 0, 0.2646, 0.5], ["Cu", "8k", 0.25, 0.25, 0.25], ["In", "4g", 0, 0.3402, 0], ["In", "4i", 0, 0, 0.3456], ["In", "4j", 0.5, 0, 0.1906]], "relaxed_in": "r²SCAN", "before_relaxation": {"source": "a calculated one from the Alexandria database", "space_group": "Immm", "cell": {"a": 5.516, "b": 9.331, "c": 9.391}, "sites": [["La", "2a", 0, 0, 0], ["Cu", "4h", 0, 0.2652, 0.5], ["Cu", "8k", 0.25, 0.25, 0.25], ["In", "4g", 0, 0.3397, 0], ["In", "4i", 0, 0, 0.3451], ["In", "4j", 0.5, 0, 0.1893]]}}, "notes_on_the_results": {"notes": ["The relaxed crystal is itself among the listed phases, one built by analogy with a form of NdCu₆In₆.", "No lower state came from starting with parallel spins."]}, "run_times": {"relaxation_and_ground_state": ["The learned potential PET-MAD, first guess at the structure, which DFT may not use (13 atoms): 11 s on 4 vCPUs (Intel Xeon).", "r²SCAN single point, 4 runs (13 atoms): from 18 s (45 k-points, spin-polarised) to 27 s (160 k-points, spin-polarised, light settings) on 4 vCPUs, summing to 94 s.", "r²SCAN single point (13 atoms, 384 k-points): 11 s on 16 vCPUs (AMD EPYC).", "r²SCAN relaxation, 2 runs (13 atoms, 5 steps): 11 s (160 k-points) and 18 s (384 k-points) on 16 vCPUs (AMD EPYC).", "r²SCAN single point with band energies (13 atoms, 180 k-points, bands at 145 k-points): 15 s on 16 vCPUs (AMD EPYC).", "Together these used 22 vCPU-minutes."]}}